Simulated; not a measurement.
{"material": "R-3c LaAlO₃(01-12) on Im-3m Ta(100)", "what": "A dielectric film's permittivity, and the inverse capacitance of its ideal interface, calculated in r²SCAN+rVV10", "check_against_measurements": "The interface capacitance from this method failed its check against measurements, so it is only an ideal, abrupt interface's and shouldn't be taken for a real device's. On six measured capacitors it did worse than guessing, being about 60 m²/F too low for two of amorphous Al₂O₃, for which sapphire stood in, and from 7 too low to 9 too high for the others. The permittivities were far better than guessing, but also missed the bars that were set beforehand: the static one through a few crystals with soft modes, and the electronic one narrowly.", "cell": {"method": "Both lattices are from r²SCAN+rVV10 in VASP, and the electrode is strained to fit the film. This is the pair's smallest fit, whose faces needn't be those that would grow. The learned potential PET-MAD, with D3's dispersion, relaxed 32 placings and chose the endings and how the two lie. r²SCAN+rVV10 in our DFT code then relaxed the stack to 0.01 eV/Å, within any symmetry that it nearly had, and with the electrode's last 3 Å held where that potential left it. The DFT runs have no spin. It wasn't searched for unstable modes, and nothing tests whether the two would react.", "film": {"bulk_lattice_lengths_A": [5.35, 5.35, 13.066], "atoms": 120, "thickness_between_outer_atoms_A": 22.8, "plane_at_the_interface_before_relaxing": "2 La and 2 O"}, "electrode": {"bulk_lattice_lengths_A": [3.294, 3.294, 3.294], "atoms": 30, "thickness_between_outer_atoms_A": 7.9, "plane_at_the_interface_before_relaxing": "5 Ta", "strain_in_the_plane": "+2.7% and +2.5%"}, "shortest_distance_across": "1.94 Å, from the electrode's Ta to the film's O"}, "definitions": "The permittivity is along the film's normal. For a film of thickness t, 1/C per area is t/(ε ε₀) plus this one interface's inverse capacitance, and a capacitor's other interface adds its own. t counts from where the film would begin if all its atoms had the density of its middle, and each Å by which that plane is moved into the film adds 11.29/ε m²/F. A negative value only means that the film acts thinner than t. The added oxide thickness is the same quantity in Å of SiO₂. The electrode's imperfect screening is included. A small part of that, the Fermi level's rise within its bands, was worked out from its levels outside the program. Here t counts from 1.90 Å above the electrode's highest atom. Our DFT code's own output counts t from the input's dielectric_boundary, midway between the two sides, and lacks that small part, so it prints another value.", "with_relaxed_ions": {"method": "r²SCAN+rVV10, on 4×4 k-points with 0.15 eV of Gaussian smearing. A charged sheet over the film draws in 3×10¹² electrons per cm², and the values come from a straight line through the potential's change in the film. The ions relax in its field, at 0 K, with the film free along its normal and in shear but clamped in its plane. Constant forces cancel those that the first relaxation left.", "program": "Our DFT code (PAW, 500 eV)", "known_error": "The permittivity was a median of 4% from measurements at room temperature, on 39 crystals, but four of the five measured above 30 came out 18 to 110% too high. The inverse capacitance failed its check, and in trials on about 40 stacks a thicker film, a tighter relaxation or an electrode's finer k-mesh moved it by up to 0.8 m²/F, but for one that then fell into another structure.", "warnings": ["Some of these results are doubtful; see the notes after them."], "errors_from_the_lines_bend_and_any_leak_alone": {"permittivity": 0.5, "inverse_capacitance_m2_per_F": 0.1}, "static_permittivity": 26.2, "inverse_interface_capacitance_m2_per_F": 0.9, "added_oxide_thickness_A": 0.3, "notes_on_the_results": {"warnings": ["The gate stack's results may be inaccurate because the permittivity varies by 1.9% near the middle of the film. Use a thicker film of one material."]}}, "with_frozen_ions": {"method": "r²SCAN+rVV10, on 4×4 k-points with 0.15 eV of Gaussian smearing. A charged sheet over the film draws in 3×10¹² electrons per cm², and the values come from a straight line through the potential's change in the film. The ions are frozen.", "program": "Our DFT code (PAW, 500 eV)", "known_error": "The permittivity was 5% too high on average, against 36 measured crystals. This inverse capacitance wasn't compared with measurements. A k-mesh twice as fine moved it by up to 0.3 m²/F on ten electrodes. VASP repeated it within 0.5 on five of the six stacks that had a value in both codes.", "errors_from_the_lines_bend_and_any_leak_alone": {"permittivity": 0.02, "inverse_capacitance_m2_per_F": 0.1}, "electronic_permittivity": 4.44, "inverse_interface_capacitance_m2_per_F": 1.2, "added_oxide_thickness_A": 0.4}, "bulk_crystal": {"method": "The dielectric response of the film's bulk crystal in r²SCAN+rVV10, along the film's normal, at 0 K and in a fixed cell", "program": "our DFT code", "known_error": "Against measurements, the electronic value was 5% too high on average (41 crystals). The static one was a median of 5% off (43), but up to 60% too high where a mode is soft, and over three times too high in rutile.", "pressure_at_this_lattice_GPa": 0.5, "static_permittivity": 25.7, "electronic_permittivity": 4.44}, "structure": {"about": "As relaxed above. The first 120 atoms are the film's.", "cell_in_the_plane_A": [[5.339, 5.35], [-5.339, 5.35]], "symbols": "La O O O Al Al O O La La O O O O Al Al O O La La O O O O Al Al O O La La O O O O Al Al O O La La O O O O Al Al O O La La O O O O Al Al O O La O La O O O Al Al O O La La O O O O Al Al O O La La O O O O Al Al O O La La O O O O Al Al O O La La O O O O Al Al O O La La O O O O Al Al O O La O Ta Ta Ta Ta Ta Ta Ta Ta Ta Ta Ta Ta Ta Ta Ta Ta Ta Ta Ta Ta Ta Ta Ta Ta Ta Ta Ta Ta Ta Ta", "positions_A": "-2.71 5.16 38.27; 2.63 3.03 38.55; -1.39 6.57 36.78; -4.04 6.58 36.78; -2.71 7.96 36.76; -0.04 5.37 36.43; 1.29 4.07 36.49; 3.98 4.06 36.49; -0.05 8.04 34.82; -2.71 5.35 34.69; -0.04 5.55 34.66; -2.71 7.84 34.79; 1.26 3.97 32.98; 3.94 4.03 32.97; -0.04 5.35 32.81; 2.63 2.67 32.85; -1.35 6.71 32.70; -4.00 6.65 32.70; -2.71 5.35 30.93; -0.04 8.02 30.96; 2.63 2.85 30.95; -0.03 10.52 30.94; -1.42 6.63 29.17; 1.25 1.39 29.17; 2.64 2.68 29.06; -0.03 5.34 29.05; 1.35 4.06 28.93; -1.32 9.31 28.94; -0.03 8.02 27.17; -2.70 5.35 27.16; -0.03 5.50 27.16; -2.70 7.87 27.16; 1.24 3.94 25.37; 3.91 4.08 25.37; -0.02 5.35 25.27; 2.65 2.67 25.27; -1.29 6.76 25.17; -3.96 6.61 25.17; -2.69 5.35 23.36; -0.02 8.02 23.39; 2.66 2.80 23.38; 0.00 10.55 23.38; -1.41 6.62 21.54; 1.25 1.41 21.58; 2.65 2.68 21.51; -0.01 5.34 21.48; 1.39 4.09 21.41; -1.28 9.30 21.41; -0.01 8.02 19.66; -2.68 5.34 19.50; 0.00 5.42 19.56; -2.72 7.95 19.64; 1.30 3.96 17.70; -1.35 9.32 17.75; 0.00 0.02 17.64; 2.64 2.67 17.85; -1.33 6.76 17.72; 1.31 1.40 17.63; -0.01 2.70 15.98; -0.10 5.42 15.74; 2.63 5.16 38.27; -2.71 3.03 38.55; 3.95 6.57 36.78; 1.30 6.58 36.78; 2.63 7.96 36.76; 5.30 5.37 36.43; -4.05 4.07 36.49; -1.36 4.06 36.49; -0.05 2.70 34.82; 2.63 5.35 34.69; -0.04 0.20 34.66; 2.63 7.84 34.79; 1.26 9.32 32.98; -1.40 4.03 32.97; 5.30 5.35 32.81; 2.63 8.02 32.85; -1.35 1.36 32.70; 1.33 6.65 32.70; 2.63 5.35 30.93; -0.04 2.67 30.96; -2.71 2.85 30.95; -0.03 5.17 30.94; 3.92 6.63 29.18; 1.25 6.74 29.17; 2.64 8.03 29.06; 5.31 5.35 29.05; -3.98 4.06 28.93; -1.32 3.96 28.94; -0.03 2.68 27.17; 2.64 5.35 27.16; -0.03 0.16 27.16; 2.65 7.86 27.16; 1.24 9.29 25.39; -1.43 4.08 25.37; 5.32 5.35 25.27; 2.65 8.02 25.27; -1.29 1.41 25.15; 1.38 6.61 25.17; 2.65 5.35 23.36; -0.02 2.68 23.39; -2.71 2.82 23.38; -0.03 5.23 23.38; 3.93 6.62 21.59; 1.24 6.76 21.57; 2.66 8.03 21.51; 5.32 5.35 21.48; -3.94 4.09 21.37; -1.28 3.95 21.41; -0.01 2.67 19.63; 2.66 5.34 19.50; -0.04 0.12 19.56; 2.70 7.89 19.64; 1.31 9.29 17.82; -1.34 3.96 17.74; -0.02 5.36 17.65; 2.68 8.00 17.85; -1.32 1.40 17.59; 1.33 6.73 17.66; -0.01 8.02 16.13; 0.09 10.52 15.74; -2.67 5.33 6.00; 1.61 2.12 7.37; -2.66 5.33 8.99; 1.63 2.14 10.62; -2.66 5.34 12.10; 1.95 2.07 13.56; 0.54 4.26 6.00; -0.53 6.40 7.37; 0.54 4.26 8.99; -0.49 6.40 10.64; 0.59 4.19 12.22; -0.61 5.86 13.92; 1.61 7.47 6.00; 0.54 9.61 7.37; 1.61 7.47 8.99; 0.51 9.62 10.64; 1.44 7.40 12.34; -4.71 4.80 13.91; -0.53 1.05 6.00; -1.60 3.19 7.37; -0.53 1.05 8.99; -1.62 3.17 10.62; -0.57 1.13 12.22; -1.93 3.25 13.55; -1.60 8.54 6.00; 2.67 5.33 7.37; -1.59 8.54 8.99; 2.68 5.33 10.67; -1.42 8.61 12.34; 2.68 5.33 13.68"}, "run_times": ["structure search with the learned potential PET-MAD and D3 (150 atoms): 275 s on 16 vCPUs (Intel Xeon).", "r²SCAN+rVV10 relaxation of the stack in our DFT code (150 atoms): 808 s on 32 vCPUs (AMD EPYC).", "r²SCAN+rVV10 gating of the stack with frozen ions in our DFT code (150 atoms): 736 s on 32 vCPUs (AMD EPYC).", "r²SCAN+rVV10 gating of the stack with relaxed ions in our DFT code (150 atoms): 5,068 s on 60 vCPUs (Intel Xeon).", "r²SCAN+rVV10 dielectric response of the bulk crystal in our DFT code (10 atoms): 48 s on 16 vCPUs (AMD EPYC)."]}